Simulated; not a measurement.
{"formula": "BaCaAg2Au2", "space_group": "P-3m1", "property": "electric field gradients and quadrupole couplings", "method": {"name": "r²SCAN", "program": "dft", "known_error": "These runs use's own PAW data, which differ from the ground state's."}, "notes": ["The gradients are for atoms at rest. Vzz is the tensor's principal value of largest size. A coupling is the size of eQVzz/h, for the isotope's tabulated quadrupole moment Q (Stone, IAEA, INDC(NDS)-0833, 2021).", "Spin–orbit coupling is left out, which can move the gradients at and beside Au. In our tests it moved some heavy elements' by next to nothing, and Bi's in Bi₂Se₃ by over half."], "caution": "Some of these results are doubtful; see the notes after them.", "values": {"sites": {"Ba": {"Vzz_1e21_V_per_m2": -3.39, "asymmetry": 0.0, "isotope": "137Ba", "quadrupole_coupling_size_MHz": 19.4, "highest_NQR_line_MHz": 9.68}, "Ca": {"Vzz_1e21_V_per_m2": 1.35, "asymmetry": 0.0, "isotope": "43Ca", "quadrupole_coupling_size_MHz": 1.34, "highest_NQR_line_MHz": 0.286}, "Ag": {"Vzz_1e21_V_per_m2": 7.81, "asymmetry": 0.0}, "Au": {"Vzz_1e21_V_per_m2": 18.0, "asymmetry": 0.0, "Vzz_axis": "along c", "isotope": "197Au", "quadrupole_coupling_size_MHz": 238, "highest_NQR_line_MHz": 119}}}, "structure": {"cell": {"a": 4.781, "c": 7.802}, "sites": [["Ba", "1a", 0, 0, 0], ["Ca", "1b", 0, 0, 0.5], ["Ag", "2d", "1/3", "2/3", 0.3017], ["Au", "2d", "1/3", "2/3", 0.7081]], "relaxed_in": "r²SCAN", "starting_structure": "a calculated one from the Alexandria database"}, "ground_state": {"method": "r²SCAN", "program": "dft", "energy_above_hull_meV_per_atom": 10, "magnetic_order": "none"}, "notes_on_the_results": {"notes": ["By Löwdin's projections in the DFT code, Au's d orbitals hold 9.76 electrons, and dxy + dx²−y² − (dxz + dyz)/2 − dz² is −0.02, with z along the axis of Vzz. These counts move charge from anions to cations, so they compare only between sites with like neighbours, and to about 0.03 electron. A positive imbalance makes Vzz more positive, but uneven p orbitals, which aren't counted, often outweigh it.", "The gradient at Au is less sure than the known error says. Those of linear gold(I) were 11 to 38% too small, and those of square-planar gold(III) up to 1.9 mm/s off, most of all where the measured one is near zero.", "At Ba, Ca and Ag, a coarser mesh of k-points may change the gradient by up to a quarter, or by 0.04 × 10²¹ V/m² where it is small."]}, "run_times": {"this_property": ["r²SCAN single point with electric field gradients (6 atoms, 3,179 k-points): 1.8 min on 4 vCPUs (Intel Xeon).", "r²SCAN single point with electric field gradients on a coarser k-mesh as a check (6 atoms, 1,352 k-points): 30 s on 4 vCPUs (Intel Xeon).", "r²SCAN single point (6 atoms, 756 k-points): 18 s on 4 vCPUs (AMD EPYC).", "Together these used 11 vCPU-minutes."]}}